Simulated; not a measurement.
{"formula": "Na2InNpCl8", "space_group": "P-1", "property": "relaxed structure and formation energy", "method": {"name": "r²SCAN+rVV10", "program": "dft", "known_error": "On compounds of Pa to Cm in our tests, with or without rVV10, it missed over 50 measured formation enthalpies by 0.07 to 0.08 eV per atom and 147 volumes by 2.2% on average."}, "notes": ["A learned potential took the relaxation's first steps, and DFT finished it. No distortion of lower symmetry was looked for, except any that an order of spins or orbitals brings, so the crystal may be unstable against one.", "The values with spin–orbit coupling rest on a further run, with no atom moved and the spins started along c. All the others leave it out. With Pa to Cm we haven't tested the coupling's effect on the formation energy against measurement, and it can differ much between functionals and between programs.", "The hull is built from a list of measured and predicted phases of these elements, in the same method. Most of those were relaxed by a learned potential and then loosely by DFT, which in a few left the potential's cell as it was.", "In our tests the cohesive energies of Th to Cm missed by up to 1 eV per atom.", "A label such as Cl1 counts that element's sites, in the structure's order.", "The formation energy is relative to bcc Na, fcc In, α-Np and Cl₂ molecules.", "Our list of phases has no other structure of this formula, so none was compared.", "A partly filled 5f shell has several states in r²SCAN, and a calculation can end in one that is up to 0.1 eV per atom above the lowest, with another gap and another ranking of the magnetic orders.", "The moments on neptunium are the spins alone, without the orbital moment, which opposes the spin and is usually as large or larger. The real moments on neptunium, and their order, may be quite different, or they may vanish.", "Neptunium has no stable isotope, so this crystal is radioactive.", "With spin–orbit coupling a gap in r²SCAN+rVV10 is usually too narrow, so it needn't be nearer the real one than the gap without.", "r²SCAN+rVV10 can choose the wrong magnetic order, or give one to a crystal that really has none."], "caution": "Some of these results are doubtful; see the notes after them.", "values": {"formation_energy_eV_per_atom": -1.987, "energy_above_hull_meV_per_atom": 62, "cohesive_energy_eV_per_atom": 3.68, "band_gap_eV": 1.17, "gap_is_direct": true, "least_direct_gap_eV": 1.17, "density_g_per_cm3": 3.55, "volume_Å3_per_atom": 26.53, "magnetic_order": "ferromagnetic", "kind_of_order_is_decided_in_this_method": false, "net_moment_μB_per_formula_unit": 4.0, "formation_energy_with_spin_orbit_eV_per_atom": -1.967, "band_gap_with_spin_orbit_eV": 0.9, "dimensions_of_bonding": 3, "is_polar": false, "nearest_neighbours_Å": {"In–Cl": 2.46, "Np–Cl": 2.68, "Na–Cl": 2.72}, "neighbours": {"Na": "6 Cl (2 at 2.72, 2 at 2.76 and 2 at 2.82 Å) [NaCl₆ octahedron, angles 79 to 97°]", "In": "6 Cl (2 at 2.46 and 4 at 2.58 Å) [InCl₆ octahedron, angles 86 to 94°]", "Np": "6 Cl (2 at 2.68 and 4 at 2.79 Å) [NpCl₆ octahedron, angles 78 to 102°]", "Cl1 and Cl2": "1 In at 2.58 Å, 1 Np at 2.79 Å and 1 Na at 2.82 Å", "Cl3": "1 In at 2.46 Å and 2 Na at 2.76 Å", "Cl4": "1 Np at 2.68 Å and 2 Na at 2.72 Å"}, "shortest_distances_of_other_pairs_Å": {"Na–Na": 3.93}, "lowest_mixture_of_other_formulas": [{"formula": "Na3InCl6", "space_group": "P-31c", "share_of_atoms": 0.556, "formation_energy_eV_per_atom": -1.877, "structure_is_from": "the Materials Project"}, {"formula": "NpCl3", "space_group": "P6_3/m", "share_of_atoms": 0.333, "formation_energy_eV_per_atom": -2.533, "structure_is_from": "the Materials Project"}, {"formula": "InCl3", "space_group": "C2/m", "share_of_atoms": 0.111, "formation_energy_eV_per_atom": -1.461, "structure_is_by_analogy": true}], "energy_above_that_mixture_meV_per_atom": 62}, "structure": {"cell": {"a": 6.155, "b": 6.362, "c": 8.138, "alpha": 90.54, "beta": 90.76, "gamma": 92.35}, "sites": [["Na", "2i", 0.4998, 0.4979, 0.7583], ["In", "1a", 0, 0, 0], ["Np", "1b", 0, 0, 0.5], ["Cl", "2i", 0.2273, 0.8429, 0.7682], ["Cl", "2i", 0.235, 0.8528, 0.234], ["Cl", "2i", 0.2384, 0.3199, 0.9976], ["Cl", "2i", 0.262, 0.347, 0.4952]], "relaxed_in": "r²SCAN+rVV10", "before_relaxation": {"source": "a calculated one from the Alexandria database", "space_group": "P-1", "cell": {"a": 6.379, "b": 6.549, "c": 8.289, "alpha": 90.37, "beta": 90.42, "gamma": 93.72}, "sites": [["Na", "2i", 0.4987, 0.4988, 0.7564], ["In", "1a", 0, 0, 0], ["Np", "1b", 0, 0, 0.5], ["Cl", "2i", 0.2071, 0.8389, 0.7621], ["Cl", "2i", 0.2119, 0.8443, 0.2386], ["Cl", "2i", 0.2544, 0.3063, 0.999], ["Cl", "2i", 0.2728, 0.3276, 0.4966]]}}, "notes_on_the_results": {"notes": ["The lowest orders that were compared lie within 1 meV per magnetic atom of each other, so in this method the crystal would order only below about 10 K, if at all, unless other pairs of spins couple more strongly.", "Through its 6 Cl, Na shares edges with 2 Na, and corners with 4 In and 4 Np. Through its 6 Cl, In shares edges with 2 Np, and corners with 8 Na. Through its 6 Cl, Np shares edges with 2 In, and corners with 8 Na.", "The magnetic order is undecided, since the lowest states are too close to rank with confidence.", "The gap depends on the order: in r²SCAN+rVV10 and on the same k-points, another state, with opposed spins and no net moment, has a gap that is 0.07 eV wider.", "The band gap is direct, at Γ. Both edges of the gap belong to the majority spin. r²SCAN puts the filled 5f levels of neptunium too high and the empty ones too low, so the real gap may be much wider than r²SCAN's, as it was by 1.5 to 2 eV in our tests of three dioxides."]}, "run_times": {"relaxation_and_ground_state": ["The learned potential PET-OMat, first guess at the structure, which DFT may not use (12 atoms): 10 s on 4 vCPUs (Intel Xeon).", "r²SCAN+rVV10 single point, 12 runs (spin-polarised): from 61 s (12 atoms, 36 k-points, light settings) to 3.6 min (24 atoms, 16 k-points, light settings) on 16 vCPUs, summing to 29 min.", "r²SCAN+rVV10 relaxation, with its SCF unconverged (12 atoms, 60 k-points, spin-polarised): 73 s on 16 vCPUs (AMD EPYC).", "r²SCAN+rVV10 relaxation, 3 runs (spin-polarised): from 5.5 min (12 atoms, 120 k-points, 2 steps) to 22 min (12 atoms, 60 k-points, 13 steps) on 16 vCPUs (Intel Xeon), summing to 41 min.", "r²SCAN+rVV10 single point with band energies, 3 runs (12 atoms, spin-polarised): from 2.5 min (24 k-points, bands at 16 k-points) to 3.2 min (120 k-points, bands at 131 k-points) on 16 vCPUs, summing to 8.6 min.", "r²SCAN+rVV10+SOC single point with band energies, 2 runs (12 atoms, 24 k-points): 2.5 min (bands at 16 k-points) and 10 min (with a search for the band edges over many further k-points) on 16 vCPUs (Intel Xeon).", "Together these used 25 vCPU-hours."]}}